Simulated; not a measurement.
{"series": "Capture at the levels of Mg_Ga–v_As in zinc-blende GaAs", "what_changes": "the charge", "about": "These values are gathered from the members' own records, and the series may have further members that aren't given here. A pair of members is compared in the methods that have both. The methods disagree on it if two put it in opposite orders, each by more than any stated margin, and it's otherwise too close to tell if one is within that margin. Signs are counted likewise. A percentage is null where the mean size is within the margin. Agreement between methods doesn't show that they're right.", "quantities": [{"quantity": "the level above the valence band, in eV", "methods_and_checks": ["DFT, in supercells of 120 to 224 sites, with the screened hybrid HSE06, r²SCAN with 1/ε∞ of exact exchange (DD-r²SCAN), the middle-range hybrid HISS and plain r²SCAN. Each has its own band edges and its own curves, along the line between the two charges' minima. A small v is a vacancy. HSE06's levels passed their lab check, missing 55 measured ones, mostly in Si, Ge and GaN, by 0.13 eV on average (10% of the gap), while HISS's and r²SCAN's failed it. HSE06's differences within a host missed by 0.14 eV, nearly their own mean size, its only three in oxides were about 0.4 eV too shallow, and no gate oxide or silicon nitride was checked."], "members": [{"member": "(+2/+1)", "note": "+1 is never the stable charge. Its own record has further notes.", "HSE06": 0.32, "DD-r²SCAN": 0.29, "HISS": 0.55, "r²SCAN": 0.04}, {"member": "(0/-1)", "note": "Its own record has further notes.", "DD-r²SCAN": 0.95, "HISS": 1.26, "r²SCAN": 0.72}, {"member": "(-1/-2)", "note": "Its own record has further notes.", "HSE06": 1.11, "DD-r²SCAN": 1.16, "HISS": 1.38, "r²SCAN": 0.93}]}, {"quantity": "the mean of the two charges' relaxation energies, in eV", "methods_and_checks": ["DFT, in supercells of 120 to 224 sites, with the screened hybrid HSE06, r²SCAN with 1/ε∞ of exact exchange (DD-r²SCAN), the middle-range hybrid HISS and plain r²SCAN. Each has its own band edges and its own curves, along the line between the two charges' minima. A small v is a vacancy. These missed their lab check: 20 in HSE06, mostly in GaN, were too large by 0.17 eV on average (53% of their mean), as an offset and not a factor, though changes within a host were good to 28%."], "members": [{"member": "(+2/+1)", "note": "+1 is never the stable charge. Its own record has further notes."}, {"member": "(0/-1)", "note": "Its own record has further notes."}, {"member": "(-1/-2)", "note": "Its own record has further notes."}]}, {"quantity": "the classical barrier to capturing an electron, in eV, where the level is in the gap and the curves give one under 2.5", "methods_and_checks": ["DFT, in supercells of 120 to 224 sites, with the screened hybrid HSE06, r²SCAN with 1/ε∞ of exact exchange (DD-r²SCAN), the middle-range hybrid HISS and plain r²SCAN. Each has its own band edges and its own curves, along the line between the two charges' minima. A small v is a vacancy. These missed their lab check: half of 16 in HSE06 were 0.12 to 2.3 eV where the measured activation energy is under 0.09, so a high one doesn't show that the real capture is slow."], "members": [{"member": "(+2/+1)", "note": "+1 is never the stable charge. Its own record has further notes. HSE06's is 0.2 to 0.9, by where the extension begins. In HSE06 the range of the electron's barrier includes an extension from a point at which two orbitals seem to mix, which tends to be too high."}, {"member": "(0/-1)", "note": "Its own record has further notes. HSE06's, DD-r²SCAN's, HISS's and r²SCAN's rest on an extended curve.", "HSE06": 0.01, "DD-r²SCAN": 0.01, "HISS": 0.0, "r²SCAN": 0.03}, {"member": "(-1/-2)", "note": "Its own record has further notes.", "HSE06": 0.05, "DD-r²SCAN": 0.07, "HISS": 0.03}]}, {"quantity": "the classical barrier to capturing a hole, in eV, where the level is in the gap and the curves give one under 2.5", "methods_and_checks": ["DFT, in supercells of 120 to 224 sites, with the screened hybrid HSE06, r²SCAN with 1/ε∞ of exact exchange (DD-r²SCAN), the middle-range hybrid HISS and plain r²SCAN. Each has its own band edges and its own curves, along the line between the two charges' minima. A small v is a vacancy. These missed their lab check: half of 16 in HSE06 were 0.12 to 2.3 eV where the measured activation energy is under 0.09, so a high one doesn't show that the real capture is slow."], "members": [{"member": "(+2/+1)", "note": "+1 is never the stable charge. Its own record has further notes. HISS's rests on an extended curve.", "HSE06": 0.02, "DD-r²SCAN": 0.02, "HISS": 0.0}, {"member": "(0/-1)", "note": "Its own record has further notes. HISS's rests on an extended curve."}, {"member": "(-1/-2)", "note": "Its own record has further notes. HSE06's is 1.1 to 1.9, by where the extension begins. r²SCAN's rests on an extended curve. In HSE06 the range of the hole's barrier includes an extension from a point at which two orbitals seem to mix, which tends to be too high."}]}]}